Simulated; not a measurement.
{"formula": "SnO", "space_group": "P4/nmm", "property": "a dopant's or impurity's charge states, levels and formation energy", "of": {"defect": "Ce on Sn's site"}, "series": ["Guests on Sn's site in SnO (P4/nmm)", "Ce on Sn's site in different crystals"], "results": {"r²SCAN+rVV10": {"method": {"name": "r²SCAN+rVV10 supercell at one k-point, searched from several starting structures in PBEsol, corrected for its size, and set against HSE06's band edges, with the energies of the states that are stable or nearly so from a larger supercell of 100 atoms at four k-points", "program": "VASP 6.6.1 for the supercells and the alignment of the band edges, and our DFT code for the host's permittivities, gap in HSE06 and competing phases, with our own scripts for the search, the relaxations and the size correction", "known_error": "Levels of a 4f shell weren't checked against measurement. In r²SCAN, Eu's lay 1.1 and 2.9 eV nearer the valence band, in two crystals, than an empirical model of spectra puts them. For impurities of all sorts it missed our pass mark in Ge, since it lacked over a fifth of the levels and it often mistook the change from one guest to another: 29 levels were 24% of the gap off on average, and mostly too high. The tests of the method as it's run here weren't blind: the calculation, and our rules for which values count, were refined after results on those cases had been seen, though nothing was fitted to them. Formation energies were checked only for 8 interstitial 3d metals in Si, and were 0.43 eV (16%) from measured ones on average, and mostly too low.", "formation_energies": "They are VASP's, all shifted by under 0.01 eV, which is our DFT code's difference from it on single points at a charge of +1, each with its own elements. That is because VASP's PAW files here are lighter."}, "values": {"host_band_gap_in_HSE06_eV": 0.27, "stable_charges": [1, 0], "further_charges_may_be_stable": true, "transition_levels": [{"charges": "+1/0", "above_valence_band_eV": null, "below_conduction_band_eV": null}], "formation_energy_with_fermi_level_at_valence_band_top_eV": {"+1": 1.65, "0": null}, "formation_energy_with_fermi_level_in_mid_gap_eV": 1.79, "growth_for_these_energies": {"favours_the_defect": "most", "chemical_potentials_from_elements_at_0_K_eV": {"Ce": -5.46, "Sn": 0.0}, "in_equilibrium_with": ["the phases into which the crystal would decompose, in its place", "solid SnO₂ from the Materials Project", "solid CeO₂ from the Materials Project"]}, "unpaired_electrons": {"+1": 1}}, "bader_charges": {"method": "Bader's partition of r²SCAN+rVV10's density in our DFT code, on VASP's structures and spins, in units of e. They are usually much smaller than formal charges.", "by_the_cell's_charge": {"+1": {"guest": 1.99, "atom_that_it_replaces": 1.33, "nearest_neighbours": [{"element": "O", "count": 4, "mean_charge": -1.33, "in_the_perfect_crystal": -1.33}]}}}, "second_code": {"method": "Our DFT code repeated the stable states in r²SCAN+rVV10 as single points on VASP's structures and spins, with its own PAW files and its own energies of the elements. It then searched each for a lower electronic state, with the spin free and the atoms held. The structures, the band edges, any change in a larger supercell and any hydrogen-like estimate are taken from the first calculation, so those aren't checked.", "formation_energy_from_the_elements_in_mid_gap": {"VASP_eV": -3.68, "dft_eV": -3.68, "difference_as_percent": 0.1}, "search_by_charge": {"+1": "It found no state more than 0.05 eV lower."}}}, "HSE06": {"method": {"name": "HSE06 supercell at one k-point, with the atoms relaxed from where r²SCAN+rVV10 left them after a search in PBEsol, and corrected for its size, with r²SCAN+rVV10's changes of energy in a larger supercell of 100 atoms at four k-points", "program": "Our DFT code, after the semilocal runs in VASP 6.6.1, with our own scripts for the search, the relaxations and the size correction", "known_error": "Levels of a 4f shell weren't checked against measurement. In r²SCAN, Eu's lay 1.1 and 2.9 eV nearer the valence band, in two crystals, than an empirical model of spectra puts them. For impurities of all sorts it missed our pass mark in Ge, since it lacked over a fifth of the levels and it often mistook the change from one guest to another: 30 levels were 24% of the gap off on average, and mostly too high. The tests of the method as it's run here weren't blind: the calculation, and our rules for which values count, were refined after results on those cases had been seen, though nothing was fitted to them."}, "values": {"host_band_gap_eV": 0.33, "stable_charges": [1, 0], "further_charges_may_be_stable": true, "transition_levels": [{"charges": "+1/0", "above_valence_band_eV": null, "below_conduction_band_eV": null}]}}, "DD-RSH-CAM": {"method": {"name": "DD-RSH-CAM supercell at one k-point, with the atoms relaxed from where r²SCAN+rVV10 left them after a search in PBEsol, and corrected for its size, with r²SCAN+rVV10's changes of energy in a larger supercell of 100 atoms at four k-points", "program": "Our DFT code, after the semilocal runs in VASP 6.6.1, with our own scripts for the search, the relaxations and the size correction", "known_error": "Levels of a 4f shell weren't checked against measurement. In r²SCAN, Eu's lay 1.1 and 2.9 eV nearer the valence band, in two crystals, than an empirical model of spectra puts them. For impurities of all sorts it missed our pass mark in Ge, since it lacked over a fifth of the levels and it often mistook the change from one guest to another: 30 levels were 23% of the gap off on average, and mostly too high. The tests of the method as it's run here weren't blind: the calculation, and our rules for which values count, were refined after results on those cases had been seen, though nothing was fitted to them."}, "values": {"host_band_gap_eV": 0.56, "stable_charges": [1, 0], "further_charges_may_be_stable": true, "transition_levels": [{"charges": "+1/0", "above_valence_band_eV": null, "below_conduction_band_eV": null}]}}}, "formation_energy_from_the_elements_in_mid_gap": {"about": "The guest comes from its element at 0 K, and any atom that it replaces returns to its own, so no compound limits their chemical potentials. The Fermi level is in the middle of HSE06's gap, and each method has its own lowest charge there. The elements have r²SCAN's structures and magnetic orders in each method, but for weak moments and moves worth under 0.05 eV, and any change that r²SCAN found in a larger supercell is added in each. Unless it's noted otherwise, the r²SCAN and rev-vdW-DF2 values are VASP's, shifted by our DFT code's difference from it on single points in r²SCAN. The HSE06 value comes from the same code and supercells as its levels, with no dispersion forces. The rev-vdW-DF2 value comes from single points in VASP on r²SCAN's structures and spins, at each charge within 0.5 eV of the lowest in r²SCAN. HSE06's and rev-vdW-DF2's formation energies haven't been checked against measurements.", "r²SCAN+rVV10": {"program": "VASP, shifted towards our DFT code", "charge": 1, "energy_eV": -3.68}, "HSE06": {"no_value": "It isn't settled in this method."}, "rev-vdW-DF2": {"program": "VASP, shifted towards our DFT code", "charge": 1, "energy_eV": -2.8}, "agreement": {"on_the_sign": "they agree", "spread_eV": 0.88, "spread_as_percent_of_the_mean_size": 27}}, "explaining_quantities": {"about": "These are for the first supercell, and the charges that came out stable, except those whose energy is only an estimate. Each functional relaxes from the last one's structure, and stops once it's predicted to gain under 8 meV more (16 in r²SCAN, after its first step), so distances may be a few hundredths of an Å off its own minimum, or still the last one's. One k-point can split bonds that should be equal, by as much as 6% for a soft centre in a narrow gap, and so a splitting of that size doesn't show a real distortion. A guest's move off its site may be false too. Orbitals are Kohn–Sham ones at the supercell's one k-point, which misses the band edges, and count from that functional's own valence-band top with no correction for the cell's charge, so they aren't transition levels. The nearest atoms needn't all be bonded.", "host_band_edges_on_r²SCAN+rVV10's_structure_with_the_mean_potentials_aligned": {"r²SCAN+rVV10": {"valence_band_top_eV": 0.0, "conduction_band_bottom_eV": 0.03}, "HSE06": {"valence_band_top_eV": -0.16, "conduction_band_bottom_eV": 0.11}}, "host_static_permittivity_in_r²SCAN_principal_values": [12.6, 22.2, 22.2], "r²SCAN+rVV10": {"moments_and_shares": "within VASP's atomic spheres", "nearest_atoms_of_the_replaced_atom_Å": {"O": [2.22, 2.22, 2.22, 2.22]}, "by_charge": {"+1": {"nearest_atoms_Å": {"O": [2.3, 2.31, 2.31, 2.34]}, "guest_off_its_site_Å": 0.07, "largest_move_of_a_host_atom_Å": 0.17, "the_cell's_moment_μB": 1, "moment_on_the_guest_μB": 0.96, "highest_filled_orbital": {"eV": 0.03, "percent_on_the_guest": 97}, "lowest_empty_orbital": {"eV": 0.91, "percent_on_the_guest": 39}}}}, "HSE06": {"moments_and_shares": "Hirshfeld's and Voronoi's, in our DFT code", "nearest_atoms_of_the_replaced_atom_Å": {"O": [2.21, 2.21, 2.21, 2.21]}, "by_charge": {"+1": {"is_settled": false, "nearest_atoms_Å": {"O": [2.3, 2.3, 2.31, 2.31]}, "guest_off_its_site_Å": 0.05, "largest_move_of_a_host_atom_Å": 0.16, "the_cell's_moment_μB": 1, "moment_on_the_guest_μB": 1.0, "highest_filled_orbital": {"eV": -0.4, "percent_on_the_guest": 1}, "lowest_empty_orbital": {"eV": 1.33, "percent_on_the_guest": 8}}}}, "DD-RSH-CAM": {"moments_and_shares": "Hirshfeld's and Voronoi's, in our DFT code", "nearest_atoms_of_the_replaced_atom_Å": {"O": [2.2, 2.2, 2.2, 2.2]}, "by_charge": {"+1": {"is_settled": false, "nearest_atoms_Å": {"O": [2.31, 2.31, 2.31, 2.31]}, "guest_off_its_site_Å": 0.06, "largest_move_of_a_host_atom_Å": 0.16, "the_cell's_moment_μB": 1, "moment_on_the_guest_μB": 1.0, "highest_filled_orbital": {"eV": -0.39, "percent_on_the_guest": 1}, "lowest_empty_orbital": {"eV": 1.55, "percent_on_the_guest": 9}}}}}, "structure": {"host": {"relaxed_in": "r²SCAN+rVV10", "relaxed_by": "our DFT code", "origin_choice": 2, "cell": {"a": 3.795, "c": 4.767}, "sites": [["Sn", "2c", 0.25, 0.25, 0.2403], ["O", "2a", 0.75, 0.25, 0]], "starting_structure": "a measured one from the Crystallography Open Database"}, "defect_in_r²SCAN+rVV10": {"supercell_vectors_Å": [[7.589, -3.795, 4.767], [3.795, 7.589, -4.767], [-3.795, 7.589, 4.767]], "the_16_nearest_atoms_from_the_guest_by_charge_Å": {"+1": [["O", 0.02, 1.93, -1.26], ["O", 1.96, -0.05, -1.22], ["O", -1.97, -0.02, -1.22], ["O", 0.0, -2.0, -1.23], ["Sn", 1.94, 1.87, -2.39], ["Sn", -1.92, 1.89, -2.39], ["Sn", 1.86, 1.81, 2.5], ["Sn", -1.86, 1.8, 2.51], ["Sn", -1.93, -1.97, -2.35], ["Sn", -1.85, -1.89, 2.5], ["Sn", 1.93, -1.97, -2.38], ["Sn", 1.86, -1.89, 2.5], ["Sn", 0.02, 3.79, -0.09], ["Sn", -3.84, -0.03, -0.06], ["Sn", 3.84, -0.05, -0.06], ["Sn", 0.0, -3.88, -0.08]]}}}, "notes": {"on all the methods": ["Charges from +2 to 0 were calculated, in a supercell of 48 atoms whose images lie 9.7 Å apart. There, at one mean-value k-point, away from Γ, VASP relaxed twelve defect structures with PBEsol, and then, with r²SCAN+rVV10, the best at each charge that the defect held. A relaxation stops, often at its first step in the second functional, once it is predicted to gain under 4 meV more in the first or 8 meV in the second (16 after its first step), and that gain is counted. One that runs out of steps may have up to 50 meV left. The size correction (after Kumagai and Oba) uses a static permittivity of 13 to 22 by axis. That permittivity may not be converged. Of the structures in PBEsol, 4 began from random distortions, at a charge of +1. Where PBEsol left other forms near the best there, the lowest few were relaxed in r²SCAN+rVV10 too. That stage found no clearly lower state that is counted.", "Only the nearest neighbours are listed, so longer bonds may be left out.", "Every value leaves out spin–orbit coupling.", "The host was relaxed with its symmetry kept. On a coarser k-mesh that both codes took, VASP's gap with the supercell's PAW files differs from our DFT code's in HSE06 by +0.017 eV (+6.2%), and in DD-RSH-CAM by +0.030 eV (+8.4%).", "DD-RSH-CAM's share of exact exchange comes from the electronic permittivity in r²SCAN, and wasn't made self-consistent. Fitted to the screening in the random-phase approximation on r²SCAN's bands, its inverse range is 1.30 Å⁻¹.", "The search can still miss a lower structure. In 91 settled defects of a random sample, twelve further random starting structures at each charge that they held lowered the least energy at some Fermi level by over 0.1 eV in 11, in r²SCAN's first supercell. The median of those falls was 0.4 eV (17% of the gap), and the largest 1.9 eV. Counting unstable charges too, 27 of 424 states fell by over 0.1 eV. This record's values include no such further random structures.", "To scale any error here, 0.1 eV is 37% of this crystal's gap in HSE06. The tests and other runs of ours that the methods' notes cite mostly used earlier builds of the programs."], "on r²SCAN+rVV10": ["Aligned by the mean electrostatic potential, HSE06's valence-band top lies 0.16 eV below r²SCAN+rVV10's, and its conduction-band bottom 0.08 eV above r²SCAN+rVV10's, whose gap is 0.03 eV with the supercell's settings. Since its bands meet or nearly do, r²SCAN+rVV10's edges needn't be the same states as HSE06's, so whatever rests on them is rough. Unless it is said below, a deep level stays put while those edges move, so its depth changes by that edge's shift.", "With r²SCAN+rVV10, VASP also relaxed the states that are stable or nearly so in a larger supercell, of 100 atoms whose images lie 12.3 Å apart, and corrected them likewise. That changed their energies by +0.06 eV at +1. In that cell they and the perfect crystal were last relaxed with four k-points in place of one, which by itself changed their energies by up to 0.06 eV. The results include those changes, while the structures are the first cell's. Any other charge takes the change of the nearest one that was repeated. Counting from the valence-band top, the first cell alone gave (+1/0) not settled.", "The level (+1/0) isn't given: a further electron may well be held like the one before it, but this method can't show how deeply. It isn't known whether the defect can turn negative.", "At a charge of +1, with one unpaired electron and 97% of the atoms' spin on one Ce, it has 4 O at 2.30 to 2.34 Å, where Sn had 4 O at 2.22 Å.", "These energies put the crystal 40 meV per atom above its competing phases of other formulas, so it is taken as level with them, which narrows the chemical potentials' range or fixes them.", "Where Ce has a partly filled d or f shell, its levels are less sure, since r²SCAN misplaces such a shell. Spin–orbit coupling is left out, though it is strong in the f shell of Ce.", "These further numbers aren't settled. By r²SCAN+rVV10's own states, at +2, +1 and 0, (+1/0) lies 0.73 eV inside the conduction band. A carrier in a wide orbital is counted from its band edge there, and moves with it from r²SCAN to HSE06. The energy of so spread an electron depends on the cell. At its one k-point, the perfect crystal's lowest empty level lies 1.07 eV above the conduction-band bottom.", "These numbers aren't settled, and are only for information. With the Fermi level at the valence-band top, the formation energy came out at 1.91 eV or less at a charge of 0. A bound isn't a run's energy, but that of the next charge with a weakly bound carrier added.", "O₂ is taken as no richer than at 1000 K and 1 bar, and all else is at 0 K.", "The chemical potentials rest on energies at 0 K in r²SCAN+rVV10, by our DFT code, of the elements, the host and any competing phases, each relaxed within its symmetry and searched for lower magnetic states in small cells. Those phases were picked from lists of known and predicted crystals by earlier calculations and learned potentials' estimates, so one may have been missed. Unmeasured cells that seem to be only the host with a little of the guest weren't counted."], "on HSE06": ["Our DFT code then relaxed the perfect cell and three of the defect's structures in HSE06, on the same lattice but without dispersion forces. The perfect cell's atoms moved by up to 0.02 Å, which gained 0.05 eV, and the defect's structures were given the same moves beforehand. The valence-band top and the gap of 0.33 eV are HSE06's by our DFT code for the crystal's own cell, whose atoms were relaxed likewise, but on a k-mesh and with its symmetry kept. That widened the gap by 0.06 eV.", "At each structure's end our DFT code searched for a lower electronic state, with the net spin free. The atoms were held in that search, so it can miss a state that is lower only once they have moved. At a charge of +2 it found a state 0.06 eV lower, with a net moment of 0.0 μB, which isn't counted, since a carrier is in a band or a wide orbital there, which gains too much by exchange with itself in so small a cell.", "With r²SCAN+rVV10, VASP also relaxed the states that are stable or nearly so in a larger supercell, of 100 atoms whose images lie 12.3 Å apart, and corrected them likewise. That changed their energies by +0.06 eV at +1. In that cell they and the perfect crystal were last relaxed with four k-points in place of one, which by itself changed their energies by up to 0.06 eV. HSE06 wasn't run in that cell, and its energies at those charges are given the same changes. Any other charge takes the change of the nearest one that was repeated.", "As the Fermi level rises through the gap, the defect's charge goes from +1 to 0. (+1/0) isn't settled: at a charge of 0, a further electron may well be held like the one before it, but this method can't show by how much. It isn't known whether the defect can turn negative.", "Counting from the valence-band top, the study from r²SCAN+rVV10's energies, in HSE06's gap of 0.27 eV on r²SCAN's structure, has (+1/0) not settled.", "At a charge of +1, with one unpaired electron and 99% of the atoms' spin on one Ce, it has 4 O at 2.30 Å, where Sn had 4 O at 2.21 Å.", "The defect's own relaxation in HSE06 gained 0.09 eV at +2, 0.02 eV at +1 and 0.02 eV at 0.", "Where Ce has a partly filled d or f shell, its levels are less sure, since its starting structures and spins come from semilocal functionals, and a hybrid too can misplace such a shell. Spin–orbit coupling is left out, though it is strong in the f shell of Ce.", "These further numbers aren't settled. By HSE06's own states, at +2, +1 and 0, (+1/0) lies 0.69 eV inside the conduction band. The energy of so spread an electron depends on the cell. At its one k-point, the perfect crystal's lowest empty level lies 1.14 eV above the conduction-band bottom, and the electron gains up to 0.16 eV by exchange with itself."], "on DD-RSH-CAM": ["Our DFT code then relaxed the perfect cell and three of the defect's structures in DD-RSH-CAM, on the same lattice but without dispersion forces. The perfect cell's atoms moved by up to 0.03 Å, which gained 0.26 eV, and the defect's structures were given the same moves beforehand. The valence-band top and the gap of 0.56 eV are DD-RSH-CAM's by our DFT code for the crystal's own cell, whose atoms were relaxed likewise, but on a k-mesh and with its symmetry kept. That widened the gap by 0.20 eV. DD-RSH-CAM's share of exact exchange falls from 100% at short range to 13% at long range, which is the inverse of the crystal's electronic permittivity, and is half way between at 0.4 Å.", "At each structure's end our DFT code searched for a lower electronic state, with the net spin free. The atoms were held in that search, so it can miss a state that is lower only once they have moved. For the states that count it found none more than 0.03 eV lower.", "With r²SCAN+rVV10, VASP also relaxed the states that are stable or nearly so in a larger supercell, of 100 atoms whose images lie 12.3 Å apart, and corrected them likewise. That changed their energies by +0.06 eV at +1. In that cell they and the perfect crystal were last relaxed with four k-points in place of one, which by itself changed their energies by up to 0.06 eV. DD-RSH-CAM wasn't run in that cell, and its energies at those charges are given the same changes. Any other charge takes the change of the nearest one that was repeated.", "As the Fermi level rises through the gap, the defect's charge goes from +1 to 0. (+1/0) isn't settled: at a charge of 0, a further electron may well be held like the one before it, but this method can't show by how much. It isn't known whether the defect can turn negative.", "Counting from the valence-band top, the study from r²SCAN+rVV10's energies, in HSE06's gap of 0.3 eV, has (+1/0) not settled.", "At a charge of +1, with one unpaired electron and 99% of the atoms' spin on one Ce, it has 4 O at 2.31 Å, where Sn had 4 O at 2.20 Å.", "The defect's own relaxation in DD-RSH-CAM gained 0.17 eV at +2, 0.02 eV at +1 and 0.03 eV at 0.", "Where Ce has a partly filled d or f shell, its levels are less sure, since its starting structures and spins come from semilocal functionals, and a hybrid too can misplace such a shell. Spin–orbit coupling is left out, though it is strong in the f shell of Ce.", "These further numbers aren't settled. By DD-RSH-CAM's own states, at +2, +1 and 0, (+1/0) lies 0.56 eV inside the conduction band. The energy of so spread an electron depends on the cell. At its one k-point, the perfect crystal's lowest empty level lies 1.17 eV above the conduction-band bottom, and the electron gains up to 0.26 eV by exchange with itself.", "In our tests on oxides of Zn, Cd or main-group metals, DD-RSH-CAM's gap was usually wider than the measured one, in nine of them by 0.7 eV on average. So this gap may be too wide, and levels may lie nearer one edge or both than is given."]}, "run_times": ["HSE06 single point, with a search for lower states, in our DFT code (48 atoms): 163 s on 8 vCPUs (AMD EPYC).", "HSE06 relaxation, with a search for lower states, in our DFT code, 4 runs (48 atoms): 127 to 1,699 s each on 8 vCPUs (AMD EPYC).", "HSE06 band edges of the host in our DFT code (4 atoms): 5 s on 16 vCPUs (AMD EPYC).", "HSE06 relaxation of the host's own cell in our DFT code (4 atoms): 30 s on 8 vCPUs (Intel Xeon).", "HSE06 band edges of the host in our DFT code (4 atoms): 15 s on 8 vCPUs (AMD EPYC).", "DD-RSH-CAM single point, with a search for lower states, in our DFT code (48 atoms): 249 s on 8 vCPUs (AMD EPYC).", "DD-RSH-CAM relaxation, with a search for lower states, in our DFT code, 4 runs (48 atoms): 233 to 4,457 s each on 8 vCPUs (AMD EPYC, Intel Xeon).", "DD-RSH-CAM band edges of the host in our DFT code (4 atoms): 12 s on 16 vCPUs (AMD EPYC).", "DD-RSH-CAM relaxation of the host's own cell in our DFT code (4 atoms): 20 s on 8 vCPUs (AMD EPYC).", "DD-RSH-CAM band edges of the host in our DFT code (4 atoms): 45 s on 8 vCPUs (Intel Xeon).", "HSE06 single point of a reference in our DFT code, 2 runs (1 to 2 atoms): 22 to 25 s each on 8 vCPUs (AMD EPYC).", "r²SCAN+rVV10 single point, with a search for lower states, in our DFT code, 2 runs (48 atoms): 29 to 286 s each on 8 vCPUs (AMD EPYC, Intel Xeon).", "r²SCAN+rVV10 single point of a reference in our DFT code, 2 runs (1 to 2 atoms): 4 to 7 s each on 8 vCPUs (AMD EPYC, Intel Xeon)."]}